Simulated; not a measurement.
{"material": "amorphous Si₆₈B₂₂Mg₁₀ oxynitride with 67% N", "nominal_atomic_percent": {"B": 9.4, "Mg": 4.27, "N": 38.38, "O": 18.9, "Si": 29.05}, "how_its_cells_were_made": "The learned potential PET-MAD-S 1.6 cooled 6 melts of about 96 atoms (starting temperature 3800 to 4100 K) at 100 to 110 K/ps, with its pressure corrected to DFT's, to 45% of their starting temperature, and then to 300 K in a few ps. VASP, in r²SCAN+rVV10 without spin, then relaxed each glass's atoms and volume at 0 K. Springs kept the hot anions from pairing. So fast a quench leaves more disorder than a real glass has, and the composition may really crystallise or unmix.", "cell": "Number 2 of 6. One cell's values scatter about the glass's.", "atoms_in_the_cell": {"B": 9, "Mg": 4, "N": 37, "O": 18, "Si": 28}, "structure": {"method": "A learned potential's quench, last relaxed in r²SCAN+rVV10 by our DFT code.", "cubic_cell_side_angstrom": 10.147, "positions_angstrom": {"B": [[8.6, 3.11, 2.99], [8.59, 4.74, 4.12], [3.68, 3.46, 4.34], [3.22, 5.35, 3.11], [5.01, 7.32, 4.95], [6.96, 8.78, 5.46], [1.47, 7.23, 3.61], [0.33, 0.14, 7.49], [1.28, 4.75, 7.05]], "Mg": [[9.74, 7.21, 6.1], [4.85, 1.22, 5.7], [8.41, 7.64, 8.84], [6.54, 1.63, 2.11]], "N": [[2.18, 8.38, 0.31], [8.52, 2.08, 2.04], [9.98, 7.65, 10.02], [4.75, 8.09, 3.68], [2.4, 2.88, 3.98], [8.07, 6.33, 7.38], [0.21, 0.13, 0.95], [0.44, 2.95, 0.23], [0.82, 7.8, 2.51], [4.21, 9.45, 8.81], [7.44, 3.86, 3.63], [4.29, 4.4, 3.44], [8.61, 5.95, 4.78], [8.27, 8.92, 5.78], [6.65, 1.04, 7.9], [1.85, 0.13, 3.55], [1.82, 4.21, 8.3], [0.68, 3.87, 6.01], [1.95, 7.94, 4.76], [1.95, 5.6, 3.91], [3.19, 0.15, 6.29], [6.28, 7.51, 5.54], [6.9, 9.48, 9.73], [5.2, 1.62, 0.06], [6.71, 3.83, 9.1], [0.51, 9.82, 6.07], [8.37, 3.46, 7.31], [5.02, 8.07, 0.89], [9.7, 3.86, 3.58], [3.88, 3.83, 10.14], [6.18, 5.97, 2.24], [2.69, 1.62, 8.94], [9.39, 9.59, 8.35], [4.12, 6.3, 5.52], [4.51, 1.08, 3.59], [0.37, 1.69, 7.66], [1.43, 6.14, 6.75]], "O": [[7.28, 6.2, 9.77], [7.76, 7.83, 1.57], [4.25, 3.34, 5.62], [6.32, 4.88, 5.89], [1.48, 9.62, 8.3], [9.0, 1.61, 5.42], [6.15, 9.91, 5.01], [9.42, 9.86, 3.55], [8.39, 1.63, 9.58], [8.83, 5.19, 1.44], [1.22, 5.53, 0.87], [5.98, 3.42, 1.61], [6.38, 9.85, 2.32], [4.39, 4.72, 7.74], [3.59, 6.5, 9.29], [9.44, 4.95, 9.15], [2.82, 1.68, 1.53], [3.46, 6.29, 2.17]], "Si": [[1.97, 9.67, 5.22], [8.01, 0.2, 8.77], [6.57, 8.78, 1.07], [9.66, 2.67, 6.52], [6.0, 4.44, 2.91], [2.42, 6.51, 5.51], [1.06, 7.18, 0.89], [9.25, 10.13, 5.16], [7.59, 6.23, 1.22], [3.72, 8.06, 9.86], [0.55, 9.58, 2.57], [1.27, 2.62, 8.79], [7.35, 6.17, 5.88], [10.06, 4.63, 0.44], [1.05, 3.98, 4.33], [0.6, 9.12, 9.73], [9.58, 1.69, 0.82], [5.53, 3.4, 0.04], [3.29, 4.93, 8.93], [4.77, 4.86, 6.22], [2.87, 1.42, 3.14], [5.29, 9.72, 3.61], [7.96, 5.02, 8.46], [3.51, 2.12, 0.17], [4.87, 7.1, 2.27], [5.57, 0.31, 9.13], [2.95, 0.18, 7.97], [7.44, 2.55, 8.31]]}}, "density": {"method": "The volume that VASP's r²SCAN+rVV10 gave after the learned potential's quench.", "known_error": "It was 4% from the measured density (root mean square) in 45 oxide glasses and dense films.", "g_per_cm3": 2.84}, "thermal_conductivity": {"method": "Calculated by the harmonic theory of Allen and Feldman, in r²SCAN+rVV10 without spin, by our plane-wave PAW DFT code. That relaxed the cell's atoms again at its volume, to 0.003 eV/Å, and found its force constants by perturbation theory, at 500 eV and Γ. They were interpolated to 4×4×4 wavevectors, with the long-ranged forces of the Born charges. A mode's diffusivity sums its couplings to the others by the heat flux, and we gave that sum's delta function a Gaussian's standard deviation of 1.9 meV, which is four spacings of the lower half of the modes. The modes have Bose–Einstein statistics, and the structure is frozen at every temperature. Anharmonicity, the long free paths of sound waves, any electrons' heat and a film's interfaces are left out.", "known_error": "It usually reads low, and it failed its check on films. For about 55 bulk oxide glasses at room temperature, it gave a median 0.8 of the measured value, and 0.65 to 1.1 for eight in ten. About a quarter of those were measured as diffusivities, which we multiplied by our own heat capacities. For 19 oxide and nitride films the median was 0.8 too, but that range was 0.5 to 1.6, and it predicted the changes between one laboratory's films no better than assuming none. In–Zn and In–Ga–Zn oxides read 0.45 to 0.75, and no oxide of Hf or Zr could be checked. Other temperatures are nearly unchecked, and the cold values can be much lower still, as Si₃N₄'s was at 100 K.", "cautions": ["Some of these results are doubtful; see the notes after them."], "at_300_k_w_per_m_k": 1.21, "along_x_y_and_z_at_300_k_w_per_m_k": [1.21, 1.29, 1.12], "by_temperature_w_per_m_k": {"100 K": 0.449, "150 K": 0.718, "200 K": 0.927, "250 K": 1.09, "300 K": 1.21, "400 K": 1.37, "500 K": 1.48, "600 K": 1.54}, "notes_on_the_results": {"cautions": ["In this cell, halving or doubling the Gaussian changes the value at 100 K by 13%."]}}, "dielectric_response": {"method": "Perturbation theory in r²SCAN+rVV10 by our DFT code, on a shifted 2×2×2 mesh, with the ions' part from the harmonic modes at Γ. One soft mode can dominate that part in a cell.", "known_error": "These weren't themselves checked against measurements. In 356 oxide cells both constants were a median 2% above those of a method in VASP, whose static constant erred by about 25% against measured oxides. That one was 1.6 to 1.8 times too high for five of nine films with much La or Zr, and only 0.4 to 0.6 of the four highest measured constants, those of Nb₂O₅, SrTa₂O₆, LaLuO₃ and a bismuth borate.", "electronic_dielectric_constant": 3.54, "static_dielectric_constant": 7.95, "mean_born_charges_e": {"B": 2.09, "Mg": 2.16, "N": -2.28, "O": -1.95, "Si": 3.28}}, "run_times": ["r²SCAN+rVV10 relaxation, perturbation theory with a field and Allen–Feldman sums in our DFT code (96 atoms): 313 s on 16 vCPUs (AMD EPYC)."]}